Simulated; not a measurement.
{"formula": "Hf2CP", "space_group": "R-3m", "property": "Bader charges", "method": {"name": "r²SCAN, with Bader's analysis of the density", "program": "our DFT code", "known_error": "In our tests on over 100 crystals, our DFT code's and VASP's mean charges of an element differed by 0.01 e in the median, and by about 0.3 e at most, in perchlorates, where our DFT code's match a calculation with all the electrons."}, "notes": ["A Bader charge is not an oxidation state: in a salt it's usually smaller, and in an alloy it also counts how the atoms share the space.", "Our own script averages the atoms' charges, and gives any maximum of the density on a bond between two like atoms of a non-metal or metalloid to those atoms.", "Electrons between the atoms, as in an electride, count as an atom's unless the density has a maximum there.", "The values leave out spin–orbit coupling."], "structure": {"cell": {"a": 3.439, "c": 17.682}, "sites": [["Hf", "6c", 0, 0, 0.2627], ["C", "3a", 0, 0, 0], ["P", "3b", 0, 0, 0.5]], "relaxed_in": "r²SCAN", "starting_structure": "a calculated one from the Alexandria database"}, "values": {"mean_charges_e": {"Hf": 1.93, "C": -2.18, "P": -1.67}, "mean_basin_volumes_Å3": {"Hf": 12.1, "C": 14.9, "P": 21.2}}, "ground_state": {"method": "r²SCAN", "program": "our DFT code", "energy_above_hull_meV_per_atom": 62, "magnetic_order": "none"}, "notes_on_the_results": {"notes": ["The remaining notes are on the crystal's structure and ground state.", "Another structure of this formula, one from Alexandria in space group P6_3/mmc, lies 37 meV per atom below the crystal."]}, "run_times": {"this_property": ["Our DFT code, r²SCAN single point with Bader charges (4 atoms, 4,000 k-points): 21 s on 4 vCPUs (Intel Xeon)."]}}